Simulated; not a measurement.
{"formula": "PbCuCoF6", "space_group": "C2/c", "property": "refractive index and optical absorption", "method": {"name": "r²SCAN+U by independent particles, moved to HSE06's gap, without excitons, local fields, phonons or spin–orbit coupling", "program": "dft", "known_error": "We have no test on magnets, and in our tests on 54 other crystals with direct gaps over 1.2 eV, it missed the refractive index measured below the gap by 3% on average."}, "notes": ["The onsets share the error of HSE06's gap. In our tests on 44 magnetic insulators of 3d metals, HSE06 missed the measured gap, mostly an edge of absorption, by 0.7 eV on average, and was usually too wide.", "The remaining notes are on the crystal's structure and ground state.", "r²SCAN+U can choose the wrong magnetic order, or give one to a crystal that really has none."], "caution": "Some of these results are doubtful; see the notes after them.", "structure": {"cell": {"a": 5.53, "b": 9.036, "c": 10.478, "beta": 92.05}, "sites": [["Pb", "4a", 0, 0, 0], ["Cu", "4e", 0, 0.3265, 0.25], ["Co", "4e", 0, 0.6652, 0.25], ["F", "8f", 0.1386, 0.4863, 0.351], ["F", "8f", 0.1669, 0.1909, 0.8661], ["F", "8f", 0.1777, 0.1781, 0.3473]], "relaxed_in": "r²SCAN+U (U = 2.3 eV on Co)", "starting_structure": "a calculated one from the Alexandria database"}, "values": {"refractive_index_at_long_wavelengths": 1.61, "electronic_permittivity": 2.59, "refractive_index_at_589_nm": 1.63, "refractive_index_at_589_nm_by_polarisation": {"at 44° from c": 1.61, "at 46° from a": 1.64, "along b": 1.65}, "birefringence_at_long_wavelengths": 0.038, "birefringence_at_589_nm": 0.043, "abbe_number": 34, "onset_of_direct_absorption_at_1_per_μm_eV": 3.39, "onset_above_band_gap_eV": 0.0, "onset_of_direct_absorption_at_10_per_μm_eV": 6.78, "direct_absorption_at_589_nm_per_μm": 0, "efficiency_of_an_ideal_solar_cell_0.5_μm_thick_by_direct_absorption_percent": 1.3}, "ground_state": {"method": "r²SCAN+U", "program": "dft", "energy_above_hull_meV_per_atom": 38, "magnetic_order": "antiferromagnetic"}, "notes_on_the_results": {"notes": ["Every transition is moved up by 2.10 eV, which makes the least direct gap 3.39 eV, as in HSE06. That is also its band gap.", "The transition across r²SCAN+U's least direct gap is weak: its Kane energy 2|p|²/m is 0.01 eV, as a mean over polarisations. Several states lie at each end, and the Kane energy is summed over those at one end. No transition at that point up to 3.0 eV higher has a mean Kane energy of 1 eV.", "The polarisations' onsets lie close together: their spread, from where one reaches 1 per μm to where all do, is 0.02 eV.", "Up to 10 eV, the mean ε₂, smoothed by 0.1 eV, has peaks of 0.32 at 3.8 eV, 0.27 at 4.5 eV, 0.21 at 5.8 eV and 2.4 at 8.5 eV.", "The shift exceeds the gap that it corrects, so the strength of the absorption near the edge is uncertain. Where that absorption is strong, the index is uncertain too, even at long wavelengths. In a magnet one shift for all transitions is crude, and those within an ion's own shell, which colour many such crystals, are missing. If p, d or f levels of Pb form a band edge, spin–orbit coupling mixes them, which can brighten a weak or forbidden transition, though not one that parity forbids.", "The remaining notes are on the crystal's structure and ground state.", "The crystal's relaxation began in space group P-31c with 18 atoms in the primitive cell, and didn't keep that symmetry.", "The crystal has moments on Cu, which has no U, and in our tests on such compounds the gap in r²SCAN+U was typically a third of HSE06's."]}, "run_times": {"this_property": ["HSE06 single point with band energies (36 atoms, 16 k-points, bands at 4 k-points, spin-polarised): 2.1 min on 32 vCPUs (Intel Xeon).", "r²SCAN+U single point with independent-particle optics (36 atoms, 72 k-points, 315 bands, k·p interpolation between the k-points, spin-polarised): 2.1 min on 16 vCPUs (Intel Xeon).", "r²SCAN+U single point with independent-particle optics (36 atoms, 72 k-points, 1 k-point for the optics, 67 empty bands, spin-polarised): 5.5 min on 16 vCPUs (Intel Xeon).", "Together these used 3.2 vCPU-hours."]}}